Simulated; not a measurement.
{"formula": "NiPd14Cu", "space_group": "Amm2", "property": "magnetic ground state among collinear orders", "method": {"name": "r²SCAN", "program": "dft", "known_error": "On metals of V to Ni other than oxides and halides in our tests, it told rightly whether a magnet has a net moment or is an antiferromagnet in 82 of 96, made strong magnets' net moments 14% too large on average, and gave moments to 13 of 22 that have no magnetic order. Its competing phases and elements may have used any of our builds. Put on one zero, their energies agreed within 0.13 meV per atom in nine of ten, but about one magnetic run in fifty ended in another state."}, "notes": ["The moments are spins alone, and a site's is that within a sphere whose radius is about 0.4 of its atom's shortest bond.", "A label such as Pd1 counts that element's sites, in the structure's order.", "Moments that are too large can reverse the polarisation's sign, as they do in iron.", "In our tests r²SCAN made most magnetic metals' net moments too large, a few by over half. A weak moment can be several times too large, and even a large one may not be real."], "caution": "Some of these results are doubtful; see the notes after them.", "structure": {"cell": {"a": 8.969, "b": 5.5, "c": 9.475}, "sites": [["Ni", "2a", 0, 0, 0], ["Pd", "2b", 0.5, 0, 0.1551], ["Pd", "2b", 0.5, 0, 0.6554], ["Pd", "4c", 0.2473, 0, 0.3239], ["Pd", "4c", 0.2476, 0, 0.8236], ["Pd", "4d", 0, 0.2503, 0.2456], ["Pd", "4e", 0.5, 0.2498, 0.4064], ["Pd", "8f", 0.2393, 0.2494, 0.0707], ["Cu", "2a", 0, 0, 0.4916]], "relaxed_in": "r²SCAN", "starting_structure": "a calculated one from the Alexandria database"}, "values": {"magnetic_order": "ferromagnetic", "kind_of_order_is_decided_in_this_method": true, "net_moment_μB_per_formula_unit": 6.11, "magnetisation_T": 0.3, "site_moments_μB": {"Ni": 1.26, "Pd1": 0.39, "Pd2": 0.37, "Pd3": 0.36, "Pd4": 0.37, "Pd5": 0.33, "Pd6": 0.43, "Pd7": 0.35, "Cu": 0.03}, "spin_polarisation_at_fermi_level_percent": -67, "list_of_orders": [{"order": "parallel spins", "energy_meV_per_magnetic_atom": 0}, {"order": "spins opposed in none of the Ni–Ni pairs at 5.48 Å and half at 8.97 Å", "energy_meV_per_magnetic_atom": 55}, {"order": "spins opposed in none of the Ni–Ni pairs at 5.48 Å and all at 8.97 Å", "energy_meV_per_magnetic_atom": 66}, {"order": "spins opposed in all of the Ni–Ni pairs at 5.48 Å and none at 8.97 Å", "energy_meV_per_magnetic_atom": 75}]}, "ground_state": {"method": "r²SCAN", "program": "dft", "energy_above_hull_meV_per_atom": 26}, "notes_on_the_results": {"notes": ["By their coarse meshes of k-points, the list's energies can be several meV off.", "The polarisation is averaged over about 0.1 eV, and is negative since it favours the minority spin.", "This is the lowest state found from nine collinear starts. The list's distances and energies, per Ni, are from rougher runs with fewer k-points, on the structure relaxed from parallel spins. With the full k-points, and relaxed only where that promised a gain, the best other state of short period (spins opposed in none of the pairs at 5.48 Å and all at 8.97 Å) lies 71 meV per Ni higher. Most of the moment lies outside the spheres of the atoms that count as magnetic, so these energies aren't couplings between those atoms' spins. An order that turns over less often, as with two layers up and two down, or unevenly, as with one spin in four, lies closer to parallel spins, at +55 meV per Ni in the rougher runs, but isn't counted as the best other state. The list leaves out further states, from +75 up."]}}